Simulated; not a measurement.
{"formula": "Tl3PS4", "space_group": "Pnma", "property": "relaxed structure and ground state", "method": {"name": "r²SCAN", "program": "VASP 6.6.1", "in_general": "The crystal is relaxed with density functional theory in VASP, a plane-wave PAW code, using r²SCAN, a meta-GGA functional, with spin. DFT starts from a learned potential's guess (PET-MAD or PET-OMat) where that lies near the starting structure, and from the starting structure too where the guess goes far. A few collinear magnetic orders are tried wherever a moment survives, and the relaxation keeps the starting symmetry unless such an order lowers it. All this is at 0 K, for perfectly ordered crystals, without zero-point energy, spin–orbit coupling, a Hubbard U or long-range dispersion forces. VASP gives the energies, forces and stresses, and our own optimiser moves the atoms and the cell, with the stress corrected for the finite cutoff.", "caveats": ["Spin–orbit coupling, which is left out, may narrow this gap. In our tests on 202 insulators with thallium, pooled over methods from PBE and r²SCAN to hybrids and G₀W₀, it took 0.15 eV off the gap in the median, and up to 1.0."]}, "structure": {"cell": {"a": 8.908, "b": 10.944, "c": 9.103}, "sites": [["Tl", "4c", 0.1102, 0.25, 0.1108], ["Tl", "8d", 0.0604, 0.5511, 0.3024], ["P", "4c", 0.2224, 0.25, 0.5277], ["S", "4c", 0.0113, 0.25, 0.4399], ["S", "4c", 0.1998, 0.25, 0.754], ["S", "8d", 0.1623, 0.5967, 0.9664]], "relaxed_in": "r²SCAN", "starting_structure": "a measured one from the Crystallography Open Database", "before_relaxation": {"space_group": "Pnma", "cell": {"a": 8.733, "b": 10.849, "c": 8.959}, "sites": [["Tl", "4c", 0.1219, 0.25, 0.1115], ["Tl", "8d", 0.0551, 0.5488, 0.3029], ["P", "4c", 0.224, 0.25, 0.527], ["S", "4c", 0.011, 0.25, 0.438], ["S", "4c", 0.202, 0.25, 0.755], ["S", "8d", 0.16, 0.5964, 0.965]]}}, "values": {"volume_Å3_per_atom": 27.73, "density_g_per_cm3": 5.78, "formation_energy_eV_per_atom": -0.525, "cohesive_energy_eV_per_atom": 3.19, "band_gap_eV": 2.44, "least_direct_gap_eV": 2.45, "magnetic_order": "none"}, "measured": ["Measured at an unlisted temperature: a = 8.733 Å, b = 10.849 Å and c = 8.959 Å (Bulletin de la Societe Chimique de France, page 429, 1981; COD 1530880). The relaxed volume is 4.5% larger. In the measured cell, the relaxed fractional coordinates put every atom within 0.11 Å of its measured place."], "notes_on_the_results": {"notes": ["Relaxed Tl₃PS₄: space group Pnma, 32 atoms in the primitive cell, 27.73 Å³ per atom, 5.78 g/cm³", "Neighbours: Tl1 has 5 S at 3.03 to 3.60 Å and 2 Tl at 3.75 Å [2 more S at 4.04 Å]. Tl2 has 7 S at 3.08 to 3.55 Å and 1 Tl at 3.75 Å [1 more S at 4.15 Å]. P has 4 S (3 at 2.04 and 1 at 2.07 Å). S1 has 1 P at 2.04 Å and 6 Tl at 3.12 to 3.60 Å. S2 has 1 P at 2.07 Å and 5 Tl (2 at 3.08, 2 at 3.22 and 1 at 3.35 Å). S3 has 1 P at 2.04 Å and 4 Tl at 3.03 to 3.54 Å. The shortest Tl–P distance is 3.67 Å.", "Formation energy: −0.525 eV per atom, from hcp Tl (space group P6_3/mmc), black P (space group Cmce; measured enthalpies usually start from red P or else from white P, which lies higher) and orthorhombic S₈ (space group Fddd).", "Magnetism: no moments survive from a start with parallel spins.", "Band gap (r²SCAN): 2.44 eV, indirect, from Γ to a point near k = (0, 0.22, 0). At their nearest, the two edges' k-points lie 0.13 Å⁻¹ apart. The least direct gap is 2.45 eV, at Γ. Spin–orbit coupling, which is left out, may narrow this gap. In our tests on 202 insulators with thallium, pooled over methods from PBE and r²SCAN to hybrids and G₀W₀, it took 0.15 eV off the gap in the median, and up to 1.0. Here k is in the reciprocal axes of the conventional cell."]}, "run_times": {"this_calculation": ["The learned potential PET-MAD, first guess at the structure, which DFT may not use (32 atoms): 10 s on 4 vCPUs (Intel Xeon).", "VASP, r²SCAN single point (32 atoms, 8 k-points, spin-polarised, light settings): 6.7 min on 16 vCPUs (AMD EPYC).", "The learned potential PET-OMat, finite-difference Hessian to precondition DFT's relaxation, 2 runs (32 atoms): 10 to 12 s each on 4 vCPUs (Intel Xeon).", "VASP, r²SCAN relaxation, 2 runs (32 atoms): 23 min (8 k-points, 4 steps) and 68 min (36 k-points, 3 steps) on 16 vCPUs (AMD EPYC).", "VASP, r²SCAN single point with band energies (32 atoms, 3×3×3 k-mesh, bands at 59 k-points): 20 min on 16 vCPUs (AMD EPYC).", "Together these used 31 vCPU-hours."]}}